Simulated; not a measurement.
{"formula": "Ag3Sc3TiSe8", "space_group": "R-3m", "property": "elastic stiffness", "method": {"name": "r²SCAN, from the stresses under strains of about 1% with the atoms relaxed, at 0 K", "program": "dft", "known_error": "In our tests of r²SCAN on semiconductors and insulators without moments, the bulk modulus was typically 6% from the measured one (167 crystals), and the shear modulus 4%, mostly too high (57)."}, "notes": ["The constants are the independent ones, in Voigt's notation, with x along a and y in the plane of a and b.", "The first three moduli are a polycrystal's, as Hill's means of Reuss's and Voigt's bounds, and they give the sound speeds and the Debye temperature. The hydrostatic bulk modulus is a single crystal's, in the limit of zero pressure. The minimum conductivity is Cahill's estimate of what vibrations alone would carry in the same solid fully disordered, at high temperature, and isn't the crystal's.", "An elastically stable crystal can still have unstable vibrations.", "The remaining notes are on the crystal's structure and ground state.", "r²SCAN puts Cu's and Ag's filled d levels too high, so such a compound's gap is typically 0.6 to 1.1 eV too narrow, and can close."], "caution": "Some of these results are doubtful; see the notes after them.", "structure": {"cell": {"a": 7.702, "c": 20.103}, "sites": [["Ag", "9d", 0.5, 0, 0.5], ["Sc", "9e", 0.5, 0, 0], ["Ti", "3a", 0, 0, 0], ["Se", "6c", 0, 0, 0.2562], ["Se", "18h", 0.1603, 0.8397, 0.074]], "relaxed_in": "r²SCAN", "starting_structure": "a calculated one from the Alexandria database"}, "values": {"bulk_modulus_GPa": 59.1, "shear_modulus_GPa": 15.7, "young_modulus_GPa": 43.3, "poisson_ratio": 0.38, "elastically_stable": true, "elastic_constants_GPa": {"C11": 111, "C12": 37.1, "C13": 41.1, "C33": 77.9, "C44": 5.4, "C14": -3.7}, "density_g_per_cm3": 5.49, "hydrostatic_bulk_modulus_GPa": 58.4, "bulk_modulus_bounds_GPa": [58.4, 59.8], "shear_modulus_bounds_GPa": [9.9, 21.5], "universal_anisotropy_index": 5.9, "bulk_over_shear_modulus": 3.76, "young_moduli_along_x_y_z_GPa": [82.9, 82.9, 55.1], "linear_compressibilities_along_x_y_z_per_TPa": [4.52, 4.52, 8.07], "longitudinal_sound_speed_km_per_s": 3.82, "transverse_sound_speed_km_per_s": 1.69, "mean_sound_speed_km_per_s": 1.91, "debye_temperature_K": 200, "minimum_lattice_thermal_conductivity_W_per_m_K": 0.5}, "ground_state": {"method": "r²SCAN", "program": "dft", "energy_above_hull_meV_per_atom": 48, "magnetic_order": "none"}, "notes_on_the_results": {"notes": ["The crystal is so anisotropic that its polycrystal's shear modulus, and what follows from that, is only a rough guide."]}, "run_times": {"this_property": ["r²SCAN relaxation in a fixed cell for the elastic constants, 5 runs (15 atoms, 162 k-points): from 8 s (2 steps) to 47 s (3 steps) on 16 vCPUs, summing to 2.9 min."]}}